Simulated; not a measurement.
{"formula": "MgCd4Se5", "space_group": "R3m", "property": "band gap under pressure", "method": {"name": "r²SCAN+rVV10, from cells of slightly less and more volume with the shape and atoms relaxed, at 0 K", "program": "dft", "known_error": "In our tests of r²SCAN on nine mostly stiff crystals without moments, the gap's dE/d ln V was on average 1.0 eV from the measured one and its dE/dP 7 meV per GPa, though a soft crystal's error per GPa can be many times that."}, "notes": ["The remaining notes are on the crystal's structure and ground state.", "The gap in r²SCAN+rVV10 is typically 20 to 30% too narrow, by our tests."], "values": {"gap_slope_with_pressure_meV_per_GPa": 42.3, "gap_slope_with_log_volume_eV": -2.25, "least_direct_gap_slope_with_log_volume_eV": -2.25, "hydrostatic_bulk_modulus_GPa": 53.2}, "structure": {"cell": {"a": 4.291, "c": 52.52}, "sites": [["Mg", "3a", 0, 0, 0], ["Cd", "3a", 0, 0, 0.1998], ["Cd", "3a", 0, 0, 0.3981], ["Cd", "3a", 0, 0, 0.6005], ["Cd", "3a", 0, 0, 0.7991], ["Se", "3a", 0, 0, 0.1495], ["Se", "3a", 0, 0, 0.3477], ["Se", "3a", 0, 0, 0.5503], ["Se", "3a", 0, 0, 0.7488], ["Se", "3a", 0, 0, 0.9512]], "relaxed_in": "r²SCAN+rVV10", "starting_structure": "a calculated one from the Alexandria database"}, "ground_state": {"method": "r²SCAN+rVV10", "program": "dft", "energy_above_hull_meV_per_atom": 7, "band_gap_eV": 1.28, "magnetic_order": "none"}, "notes_on_the_results": {"notes": ["With 2% less and more volume (steps of 0.02 in ln V), and the shape and atoms relaxed, the pressure changes by +1.11 and −1.02 GPa, which is a bulk modulus of 53.2 GPa. Each 1% of volume changes a by 0.34% and c by 0.33%.", "The r²SCAN+rVV10 gap changes by +45 meV when squeezed and by −45 meV when stretched, so dE/d ln V is −2.25 eV and dE/dP is 42.3 meV per GPa.", "The gap stays direct, so the least direct gap has nearly the same slope."]}, "run_times": {"this_property": ["r²SCAN+rVV10 relaxation in a fixed cell, 5 runs (10 atoms, 169 k-points): from 12 s (1 step) to 61 s (4 steps) on 16 vCPUs, summing to 2.5 min.", "r²SCAN+rVV10 single point with band energies, 3 runs (10 atoms, 49 k-points, bands at 25 k-points): 23 s each on 4 vCPUs (AMD EPYC), summing to 69 s.", "Together these used 44 vCPU-minutes."]}}